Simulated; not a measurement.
{"formula": "Sc2MoIr5B2", "space_group": "P4/mbm", "property": "plasma frequency and Fermi velocity", "method": {"name": "r²SCAN", "program": "The DFT code and BoltzTraP2 26.3.1", "known_error": "In our tests on 28 metals, its plasma frequencies missed the measured ones by 13% in the median and were mostly too high, most of all in the magnets Fe and FeSn, at 1.7 and 2.6 times the measured."}, "notes": ["BoltzTraP2 interpolated the bands from 210 irreducible k-points. The sums over the Fermi surface are at 300 K, without spin–orbit coupling. The plasma frequency is Drude's, unscreened. All electrons are taken to have one mean free path λ, which isn't calculated. Correlations that make electrons heavier are left out."], "structure": {"cell": {"a": 9.394, "c": 3.125}, "sites": [["Sc", "4g", 0.1772, 0.6772, 0], ["Mo", "2a", 0, 0, 0], ["Ir", "2c", 0, 0.5, 0.5], ["Ir", "8j", 0.0715, 0.2226, 0.5], ["B", "4g", 0.3797, 0.8797, 0]], "relaxed_in": "r²SCAN", "starting_structure": "a calculated one from the Alexandria database"}, "values": {"plasma_frequency_eV": 4.02, "rms_fermi_velocity_1e5_m_per_s": 4.37, "resistivity_times_mean_free_path_1e-16_ohm_m2": 13.7, "lowest_plasma_frequency_eV": 2.06, "highest_plasma_frequency_eV": 6.31, "resistivity_times_mean_free_path_along_best_axis_1e-16_ohm_m2": 5.64, "resistivity_times_mean_free_path_along_worst_axis_1e-16_ohm_m2": 48.2}, "ground_state": {"method": "r²SCAN", "program": "dft", "energy_above_hull_meV_per_atom": 87, "magnetic_order": "none"}, "notes_on_the_results": {"notes": ["The plasma frequency is 2.06 eV in the ab plane and 6.31 along c, with a root mean square of 4.02. On their own k-mesh, these sums have 0.44 states per eV and atom at the Fermi level.", "The resistivity times λ is 48.2 × 10⁻¹⁶ Ω m² in the ab plane and 5.64 along c, with a harmonic mean of 13.7."]}, "run_times": {"this_property": ["r²SCAN single point with band energies, 5 runs (20 atoms, 162 k-points): from 15 s (bands at 42 k-points) to 72 s (bands at 320 k-points) on 16 vCPUs (Intel Xeon), summing to 3.0 min.", "BoltzTraP2, band interpolation and Boltzmann transport, 3 runs (20 atoms, 14 bands): from 3 s (90 irreducible k-points) to 4 s (210 irreducible k-points) on 4 vCPUs (Intel Xeon), summing to 11 s.", "Together these used 48 vCPU-minutes."]}}